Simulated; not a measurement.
{"material": "amorphous SiO₂/largely crystalline HfO₂ with an oxide layer of 75% Ta and 25% Li", "family": "dipole layers between amorphous silica and largely crystalline hafnia", "design": {"dopant": "Li", "codopant": "Ta", "share": 75}, "added_cations_1e14_per_cm2": {"Li": 1.81, "Ta": 5.44}, "method": "Learned potentials made this structure. NEP89 quenched the two films, and PET-MAD relaxed them, and then, with every mass set to 25 u, melted the middle of the stack at 5000 K, held it at 3200 K for 4.5 ps, cooled it to 1400 K in 9 ps and then to 100 K, and relaxed it. r²SCAN at 500 eV (PAW, Γ point, dipole correction) then relaxed it for up to 12 steps, towards 0.12 eV/Å. Atoms tagged 0 stayed where the potentials put them, and those tagged 2 moved as one body. The undoped stacks' and crystalline oxides' values were calculated beforehand in the DFT code, with the same PAW files. A threshold shift is the vacuum step of a blank, which is the same stack with a layer of HfO₂, less this stack's.", "check_against_measurements": "This method missed its check: for six elements, differences between mean shifts were 0.32 V off, where 0.25 was allowed and predicting no change gives 0.44. That supports a large change's direction, and not its size. The other quantities are unchecked. No measured shift was compared for Li.", "limits": "There is no silicon channel, gate metal or fixed charge, and the layer was put at the interface by hand. The potentials have no explicit long-range electrostatics. PET-MAD's energies favour large dipoles more than r²SCAN's do, so it probably exaggerates differences between layers. The slab's free faces can set its gap. The melt's height is fixed by an assumed volume for each oxide, which the added thickness mostly repeats.", "note": "This is one small glass. Its step scatters from glass to glass by 0.6 to 1.2 V, depending on the layer, so only the mean of many is a prediction. A state's shares are as the DFT code divides it among the atoms, and another division would give other shares.", "zero_of_the_shifts": "The blank only adds HfO₂ to HfO₂, which should shift nothing, yet its vacuum step lies 0.26 ± 0.05 V from that of the stack with no layer, for an unknown cause. So the zero of these shifts is unsure by about that much, and those from the blank were mostly more negative than the measured ones.", "threshold_shift_of_all_cells_V": {"mean": -0.517, "standard_error": 0.08, "cells": 126, "mean_from_the_stack_with_no_layer": -0.257}, "r2SCAN": {"vacuum_step_hafnia_less_silica_eV": -0.655, "slab_gap_eV": 3.942, "highest_filled_state_shares": {"Si": 0.0, "O": 0.94, "Hf": 0.05, "Ta": 0.01, "Li": 0.0}, "lowest_empty_state_shares": {"Si": 0.01, "O": 0.37, "Hf": 0.09, "Ta": 0.52, "Li": 0.0}, "threshold_shift_V": -1.487, "largest_force_left_eV_per_angstrom": 0.058, "dopants": {"Li": {"effective_coordination_number": 3.38, "oxygen_bond_angstrom": 2.027, "share_of_its_oxygens_on_Si": 0.57, "share_of_its_oxygens_on_Hf": 0.57}, "Ta": {"effective_coordination_number": 5.46, "oxygen_bond_angstrom": 1.97, "share_of_its_oxygens_on_Si": 0.21, "share_of_its_oxygens_on_Hf": 0.68}}, "Si_O_Si_bridges": 41, "oxygens_on_one_Si": 14, "O_O_bonds": 0}, "structure_from_the_learned_potentials": {"cell_angstrom": [10.5, 10.5, 29.0], "elements": "Si Si O O O Si O Si Si O O Si O O Si O O O O O O Si O O Si Si Si Si O O O Si O O O O Si O Si O O O O O Si O O O Si O O Si O Si O O Si O O O Si O Si O O O O O Si O Si O Hf O Hf O O O O O O O O O Hf Hf Hf Hf O O O O O O O Hf Hf Hf O O O O O Hf Hf O O O O Hf O Hf O O O Hf O Hf Hf O Hf O O Hf O O O O Hf Hf Hf O Hf O O O O O Hf O Hf O O O O O Ta O O Ta O Li Ta Ta O O O Li O O O Ta Ta O O O O O", "tags": "110100111011100001001011010000100110001000000011011111000101111100111011111111111121212121222112112221222221222212122122121212212121112121111222111111111111111111111111", "positions_angstrom": [[8.639, 7.132, 14.497], [5.682, 7.517, 9.397], [6.332, 1.3, 5.1], [2.91, 5.172, 12.407], [5.314, 8.679, 8.308], [4.929, 1.329, 5.954], [4.478, 2.605, 10.988], [7.912, 4.904, 10.195], [9.853, 10.377, 11.776], [9.841, 3.925, 6.827], [6.396, 4.496, 10.665], [7.151, 0.931, 13.124], [1.281, 3.24, 11.343], [1.359, 10.039, 5.347], [8.41, 9.022, 7.294], [3.289, 8.158, 5.527], [5.456, 6.79, 6.323], [8.535, 6.51, 10.193], [3.045, 9.826, 7.54], [9.927, 9.384, 6.865], [4.435, 6.637, 9.919], [8.284, 3.799, 7.289], [2.35, 1.376, 9.93], [6.681, 2.132, 12.123], [10.483, 0.13, 5.992], [10.247, 8.845, 19.137], [7.74, 1.018, 5.874], [6.879, 6.454, 7.018], [4.402, 2.863, 6.034], [0.426, 1.409, 6.862], [10.353, 1.004, 10.688], [3.821, 6.833, 6.306], [3.861, 0.31, 5.264], [5.378, 4.324, 13.007], [4.401, 2.523, 18.294], [8.003, 7.577, 6.689], [0.567, 2.962, 7.253], [3.082, 6.84, 7.784], [0.943, 2.133, 10.208], [7.867, 2.301, 6.861], [8.279, 9.181, 8.886], [9.19, 0.723, 5.121], [6.716, 6.516, 8.637], [3.444, 5.372, 5.68], [4.472, 10.071, 8.313], [1.948, 3.514, 6.679], [8.615, 6.276, 13.104], [4.471, 0.013, 9.903], [2.856, 9.693, 5.909], [9.26, 8.946, 11.198], [8.824, 4.237, 11.353], [3.363, 5.779, 8.995], [6.594, 8.189, 10.59], [9.444, 4.964, 12.648], [8.104, 3.951, 8.881], [0.556, 2.949, 8.872], [3.469, 4.04, 6.629], [4.398, 10.107, 18.353], [7.447, 10.14, 6.656], [0.97, 6.247, 17.52], [5.732, 3.416, 11.732], [3.372, 0.468, 12.219], [1.695, 4.817, 11.457], [0.406, 5.478, 12.195], [3.98, 4.497, 8.134], [5.157, 0.792, 7.488], [2.115, 5.372, 9.942], [6.128, 10.161, 13.198], [3.7, 1.19, 10.794], [7.414, 4.981, 6.593], [8.249, 8.149, 10.217], [8.647, 0.487, 12.643], [6.605, 5.698, 16.696], [7.536, 8.336, 14.445], [8.013, 0.921, 19.778], [2.548, 0.148, 20.204], [9.958, 10.406, 19.645], [7.728, 10.017, 18.148], [5.869, 5.423, 20.205], [2.875, 8.234, 17.081], [6.132, 0.156, 19.95], [4.016, 1.258, 15.861], [2.458, 9.568, 23.891], [2.731, 5.383, 19.235], [2.455, 2.883, 22.366], [4.797, 2.961, 16.395], [5.955, 8.132, 22.371], [7.427, 6.483, 19.771], [4.206, 6.729, 21.885], [8.197, 6.096, 15.644], [9.457, 9.564, 23.896], [7.705, 9.251, 22.079], [2.455, 1.507, 23.838], [0.295, 2.457, 18.217], [4.85, 7.631, 13.069], [4.208, 0.218, 23.463], [1.026, 7.829, 16.158], [1.179, 1.901, 16.406], [2.456, 6.758, 23.841], [0.706, 9.251, 22.076], [0.709, 6.73, 21.884], [1.18, 8.18, 19.586], [0.706, 4.001, 22.073], [5.956, 2.884, 22.366], [7.707, 0.217, 23.464], [2.454, 4.316, 23.892], [7.704, 6.731, 21.885], [2.621, 2.756, 20.241], [4.205, 1.48, 21.882], [7.706, 5.467, 23.464], [0.708, 1.479, 21.88], [9.456, 2.883, 22.365], [9.438, 2.476, 20.282], [5.957, 4.312, 23.895], [2.178, 3.562, 16.717], [4.206, 5.467, 23.467], [7.707, 1.479, 21.881], [4.157, 5.741, 13.797], [0.707, 5.467, 23.464], [9.456, 6.754, 23.839], [1.099, 1.341, 19.795], [4.206, 4.002, 22.078], [4.024, 4.421, 15.302], [9.456, 8.133, 22.37], [9.438, 3.898, 16.693], [4.209, 9.254, 22.074], [9.456, 1.503, 23.834], [9.844, 5.071, 19.695], [2.457, 8.134, 22.369], [2.804, 5.391, 16.88], [0.707, 0.218, 23.462], [6.755, 3.64, 16.038], [4.448, 4.229, 19.63], [5.459, 9.241, 16.404], [5.955, 9.561, 23.9], [4.772, 4.952, 17.628], [9.457, 4.314, 23.893], [1.717, 1.704, 14.334], [4.279, 1.128, 19.824], [9.296, 3.824, 13.85], [0.984, 6.203, 19.593], [5.957, 1.502, 23.833], [7.707, 4.002, 22.076], [5.953, 6.753, 23.841], [10.098, 7.728, 14.788], [6.172, 8.133, 20.149], [2.184, 0.074, 13.725], [7.318, 1.579, 14.6], [3.767, 9.541, 14.561], [9.179, 3.62, 18.58], [6.75, 7.352, 17.928], [9.034, 10.124, 16.652], [6.117, 9.162, 18.484], [3.444, 9.947, 16.605], [7.841, 2.252, 18.35], [1.55, 9.804, 15.451], [9.714, 1.502, 15.786], [5.278, 9.199, 11.77], [5.672, 2.734, 20.353], [5.457, 6.765, 15.327], [2.406, 6.465, 15.209], [5.624, 8.604, 14.502], [8.538, 2.928, 15.322], [10.207, 8.795, 17.514], [9.199, 7.88, 19.989], [2.054, 0.6, 17.617], [0.681, 10.035, 12.686], [7.721, 5.0, 18.341]]}, "structure_after_r2SCAN": {"cell_angstrom": [10.5, 10.5, 29.0], "elements": "Si Si O O O Si O Si Si O O Si O O Si O O O O O O Si O O Si Si Si Si O O O Si O O O O Si O Si O O O O O Si O O O Si O O Si O Si O O Si O O O Si O Si O O O O O Si O Si O Hf O Hf O O O O O O O O O Hf Hf Hf Hf O O O O O O O Hf Hf Hf O O O O O Hf Hf O O O O Hf O Hf O O O Hf O Hf Hf O Hf O O Hf O O O O Hf Hf Hf O Hf O O O O O Hf O Hf O O O O O Ta O O Ta O Li Ta Ta O O O Li O O O Ta Ta O O O O O", "tags": "110100111011100001001011010000100110001000000011011111000101111100111011111111111121212121222112112221222221222212122122121212212121112121111222111111111111111111111111", "positions_angstrom": [[8.826, 7.285, 14.346], [5.714, 7.531, 9.411], [6.332, 1.3, 5.1], [3.04, 5.238, 12.339], [5.314, 8.679, 8.308], [4.929, 1.329, 5.954], [4.657, 2.673, 10.944], [8.007, 4.963, 10.162], [9.998, 10.407, 11.742], [9.841, 3.925, 6.827], [6.506, 4.612, 10.674], [7.352, 1.059, 13.103], [1.371, 3.273, 11.336], [1.359, 10.039, 5.347], [8.41, 9.022, 7.294], [3.289, 8.158, 5.527], [5.456, 6.79, 6.323], [8.613, 6.565, 10.122], [3.045, 9.826, 7.54], [9.927, 9.384, 6.865], [4.463, 6.646, 9.914], [8.284, 3.799, 7.289], [2.502, 1.52, 9.855], [6.862, 2.289, 12.154], [10.483, 0.13, 5.992], [10.577, 9.076, 18.971], [7.74, 1.018, 5.874], [6.879, 6.454, 7.018], [4.402, 2.863, 6.034], [0.426, 1.409, 6.862], [10.524, 0.985, 10.623], [3.821, 6.833, 6.306], [3.861, 0.31, 5.264], [5.486, 4.444, 12.966], [4.775, 2.677, 18.14], [8.003, 7.577, 6.689], [0.567, 2.962, 7.253], [3.082, 6.84, 7.784], [1.052, 2.174, 10.187], [7.867, 2.301, 6.861], [8.279, 9.181, 8.886], [9.19, 0.723, 5.121], [6.716, 6.516, 8.637], [3.444, 5.372, 5.68], [4.472, 10.071, 8.313], [1.948, 3.514, 6.679], [8.74, 6.373, 12.988], [4.535, 0.046, 9.888], [2.856, 9.693, 5.909], [9.343, 8.995, 11.171], [8.975, 4.31, 11.276], [3.39, 5.792, 8.994], [6.645, 8.206, 10.589], [9.55, 5.028, 12.597], [8.104, 3.951, 8.881], [0.556, 2.949, 8.872], [3.469, 4.04, 6.629], [4.692, 10.251, 18.251], [7.447, 10.14, 6.656], [1.225, 6.428, 17.372], [5.868, 3.515, 11.726], [3.516, 0.579, 12.164], [1.79, 4.851, 11.451], [0.534, 5.526, 12.215], [3.98, 4.497, 8.134], [5.157, 0.792, 7.488], [2.132, 5.399, 9.921], [6.291, 10.323, 13.1], [3.83, 1.294, 10.743], [7.414, 4.981, 6.593], [8.3, 8.188, 10.223], [8.823, 0.599, 12.579], [6.839, 5.841, 16.563], [7.736, 8.491, 14.262], [8.352, 1.162, 19.581], [2.907, 0.383, 20.107], [10.301, 10.646, 19.458], [8.06, 10.224, 17.978], [6.213, 5.64, 20.044], [3.121, 8.354, 16.951], [6.489, 0.367, 19.777], [3.927, 1.473, 15.751], [2.839, 9.792, 23.715], [3.028, 5.627, 19.105], [2.837, 3.108, 22.189], [4.884, 3.143, 16.243], [6.336, 8.357, 22.195], [7.786, 6.661, 19.6], [4.587, 6.954, 21.709], [8.414, 6.281, 15.524], [9.838, 9.788, 23.719], [8.087, 9.476, 21.902], [2.836, 1.732, 23.662], [0.693, 2.793, 18.052], [4.969, 7.833, 12.946], [4.589, 0.443, 23.286], [1.217, 7.983, 15.988], [1.571, 2.085, 16.292], [2.837, 6.982, 23.664], [1.087, 9.476, 21.899], [1.09, 6.955, 21.708], [1.52, 8.417, 19.388], [1.087, 4.226, 21.896], [6.337, 3.109, 22.189], [8.088, 0.442, 23.288], [2.835, 4.541, 23.716], [8.086, 6.956, 21.708], [3.012, 2.983, 20.061], [4.586, 1.705, 21.705], [8.088, 5.692, 23.288], [1.09, 1.704, 21.703], [9.838, 3.108, 22.189], [9.776, 2.713, 20.091], [6.339, 4.537, 23.718], [2.652, 3.729, 16.647], [4.587, 5.692, 23.29], [8.089, 1.704, 21.704], [4.297, 5.954, 13.662], [1.088, 5.692, 23.287], [9.838, 6.979, 23.662], [1.472, 1.553, 19.6], [4.588, 4.226, 21.901], [4.293, 4.737, 15.215], [9.838, 8.358, 22.193], [9.72, 4.151, 16.516], [4.59, 9.478, 21.898], [9.837, 1.728, 23.658], [10.094, 5.356, 19.554], [2.838, 8.358, 22.192], [3.104, 5.662, 16.778], [1.088, 0.443, 23.285], [6.931, 3.782, 15.925], [4.781, 4.434, 19.488], [5.698, 9.467, 16.27], [6.337, 9.786, 23.723], [5.031, 5.154, 17.521], [9.838, 4.539, 23.716], [1.831, 1.866, 14.161], [4.642, 1.32, 19.684], [9.391, 3.894, 13.785], [1.281, 6.446, 19.459], [6.338, 1.726, 23.656], [8.088, 4.226, 21.899], [6.335, 6.977, 23.664], [10.301, 7.865, 14.615], [6.561, 8.346, 19.994], [2.327, 0.211, 13.667], [7.563, 1.609, 14.611], [3.966, 9.705, 14.51], [9.53, 3.867, 18.41], [7.039, 7.535, 17.767], [9.379, 10.391, 16.507], [6.461, 9.354, 18.333], [3.684, 10.07, 16.55], [8.246, 2.448, 18.1], [1.751, 9.988, 15.414], [10.037, 1.683, 15.773], [5.328, 9.404, 11.697], [6.057, 2.955, 20.17], [5.673, 6.966, 15.21], [2.621, 6.671, 15.047], [5.82, 8.758, 14.383], [8.746, 3.027, 15.326], [10.475, 8.978, 17.356], [9.56, 8.115, 19.847], [2.262, 0.756, 17.605], [0.834, 10.082, 12.648], [8.006, 5.17, 18.169]]}, "run_times": ["melt and quench of 2 cells with the learned potential PET-MAD, 64 runs (168 atoms): 2,199 to 11,601 s each on 4 vCPUs (AMD EPYC, Intel Xeon).", "r²SCAN relaxation, 127 runs (168 atoms): 124 to 690 s each on 16 vCPUs (AMD EPYC, Intel Xeon).", "HSE06 single point, 4 runs (168 atoms): 436 to 1,161 s each on 16 vCPUs (AMD EPYC, Intel Xeon)."]}